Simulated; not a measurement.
{"formula": "SrZn2O3", "space_group": "Immm", "property": "point defect", "of": {"defect": "Cl on O's site", "site": ["O", "2c", 0.5, 0.5, 0]}, "method": {"name": "HSE06 supercell at one k-point, with the atoms held where r²SCAN left them after a search in PBEsol, and corrected for its size", "program": "VASP 6.6.1, with our DFT code for the band gap and the permittivities, and pydefect 0.10.1 for the correction", "known_error": "Twenty donors' levels were 0.13 eV from measured ones on average, but the eight deeper than 0.1 eV were 0.3 off and the worst 1.2."}, "notes": ["Only the nearest neighbours are listed, so longer bonds may be left out.", "The remaining notes are on the crystal's structure and ground state.", "The gap of an oxide of Zn, Cd, In or tetravalent Sn in r²SCAN is often half the real one."], "caution": "Some of these results are doubtful; see the notes after them.", "structure": {"cell": {"a": 3.322, "b": 4.261, "c": 10.433}, "sites": [["Sr", "2a", 0, 0, 0], ["Zn", "4i", 0, 0, 0.3119], ["O", "2c", 0.5, 0.5, 0], ["O", "4j", 0.5, 0, 0.1986]], "relaxed_in": "r²SCAN", "starting_structure": "a calculated one from the Open Quantum Materials Database"}, "values": {"host_band_gap_eV": 2.98, "stable_charges": [1, 0], "transition_levels": [{"charges": "+1/0", "above_valence_band_eV": 2.97, "below_conduction_band_eV": 0.01, "kind": "shallow donor"}]}, "ground_state": {"method": "r²SCAN", "program": "our DFT code", "energy_above_hull_meV_per_atom": 33, "magnetic_order": "none"}, "notes_on_the_results": {"notes": ["Charges from +1 to −1 were calculated, in a supercell of 54 atoms whose images lie 9.6 Å apart. There, at one mean-value k-point, away from Γ, VASP relaxed ten defect structures with PBEsol, and then, with r²SCAN, the best at each charge that the defect held. A relaxation stops, often at its first step in the second functional, once it is predicted to gain under 4 meV more in the first or 8 meV in the second, and that gain is counted. One that runs out of steps may have up to 50 meV left. The size correction (after Kumagai and Oba) uses a static permittivity of 13 to 31 by axis. Of two sites it is on the one that is lowest at a charge of +1, by 0.66 eV in PBEsol. Its other charges were started only there, and on another site its levels may differ.", "VASP then ran HSE06 on two of the defect's structures and on the perfect cell, with the atoms held. Those are the states that were stable in r²SCAN or might become so, and the hybrid hasn't tested any other charge. The valence-band top is the perfect cell's highest level, moved by r²SCAN's step from its k-point to the true top, and the gap of 3.0 eV is HSE06's by our DFT code.", "As the Fermi level rises through the gap, the defect's charge goes from +1 to 0. (+1/0) is shallow: no deeper state of its electron was found, and a hydrogen-like model with a calculated band mass of 0.31 free-electron masses binds it by roughly 0.01 eV. No negative state was found to be stable in the gap.", "Counting from the valence-band top, the study from r²SCAN's energies, in the same gap, has (+1/0) shallow, about 0.01 eV from the conduction-band bottom by a hydrogen-like model.", "At a charge of +1, it has 2 Zn at 2.26 Å and 4 Sr at 2.91 Å, where O had 2 Zn at 1.96 Å and 4 Sr at 2.70 Å.", "In HSE06 some of the charge is in a band at a charge of 0, so that state is left out.", "At a charge of −1 the extra electrons spread widely from each of the search's usual starting structures that settled in PBEsol, whose conduction band lies too low. So three distorted starting structures were relaxed again at a k-point where that band lies 0.81 eV higher. None gave a settled structure with those electrons localised in the gap. A DX centre isn't ruled out.", "These further numbers aren't settled. A state at a charge of 0 isn't counted, since some of the charge is in a band. If it is counted, then by HSE06's own states, at +1 and 0, (+1/0) lies 0.48 eV inside the conduction band. The energy of so spread an electron depends on the cell. At its one k-point, the perfect crystal's lowest empty level lies 0.86 eV above the conduction-band bottom, and the electron gains up to 0.20 eV by exchange with itself.", "A shallow level's depth isn't the hybrid's own, since the model takes its mass and permittivity from the study in r²SCAN. HSE06 often makes so wide a gap too narrow, by a few tenths of an eV or, in the widest, by over 2 eV, so levels may lie further from one edge or both than is given, and one just inside the true gap may be missed."]}, "run_times": {"this_property": ["Our DFT code, r²SCAN single point (6 atoms, 144 k-points): 5 s on 4 vCPUs (AMD EPYC).", "Our DFT code, HSE06 single point with band energies (6 atoms, 144 k-points, bands at 1 k-point): 15 s on 16 vCPUs (AMD EPYC).", "Our DFT code, r²SCAN single point with band energies (6 atoms, 243 k-points, bands at 4 k-points): 7 s on 4 vCPUs (AMD EPYC).", "Our DFT code, r²SCAN DFPT Γ-point phonons, permittivity and Born charges with their ground state (6 atoms, 200 k-points, further k-points of its own for the field's response): 13 s on 16 vCPUs (AMD EPYC).", "pydefect, finite-size charge corrections, 10 runs: 2 to 3 s each on 4 vCPUs, summing to 27 s.", "Its runs, timed or not, include those on the perfect crystal, and the semilocal search for the defect's structures."]}}